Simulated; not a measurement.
{"film": "amorphous InGaZnO₄ (cooled at 270 K/ps)", "defect": "one added H", "method": "Plane-wave PAW DFT in VASP 6.6.1, with the potentials In_d, Ga_d_GW, Zn, O and H, at 450 eV, in a periodic amorphous cell of about 72 metal atoms, made self-consistent at the one k-point (¼, ¼, ¼). Each run begins with a rough one in PBEsol, which in a charged cell gives a BRMIX warning, as it starts from neutral atoms. Every run is a single point at a structure that r²SCAN relaxed in our DFT code, in a cell that a learned potential had quenched. A defect's structure is a minimum from a search about one site. It needn't be the lowest there, nor its charge the stable one. The cell has one defect for about 100 O, and a uniform background cancels any charge. Its O are matched to the perfect film's by the least movement, which also names any vacant site, and a distance from the defect is from the nearest of that site and its H. r²SCAN and LAK are meta-GGAs, and HSE06 is a screened hybrid. A shift is a core electron's binding energy, as XPS sees it, less its element's mean in the perfect cell. An initial-state shift has no hole, and is that of the depth of r²SCAN's 1s level, for the metals too. A shift with the hole comes from the cost in total energy of taking an electron from one atom's O 1s, In 3d, Ga 2p or Zn 2p shell and out of the cell, while the valence electrons relax, without spin, and the atoms and the other core electrons are held. That cost less the 1s level's depth is set against its mean over eight O, or two atoms of that metal, drawn at random from the perfect cell, and the difference is added to the initial-state shift. A defect's cell is aligned with the perfect one on the levels of the half of the atoms that lie furthest from the defect. The atoms described are any hydroxyl's O, the nearest metal to any H on metal and, where electrons are trapped, the nearby metal or pair of metals whose spheres gain most s electrons in r²SCAN. Beside an H, those must also match the metals that hold the electrons in our DFT code. If that leaves no O or no metal, the most changed one is added, which is that within 4 Å whose 1s level the defect moves most, up or down. In, Ga and Zn count as bonded to O within 2.65, 2.35 and 2.5 Å, and to H within 2.45, 2.2 and 2.25, and H to O within 1.3.", "film's_making": "The film is modelled by 8 cubic, periodic and stoichiometric cells of 168 atoms, with no surface and no hydrogen of their own. A learned potential cooled each from a melt, at 270 K/ps from 1,900 to 700 K, at no pressure. r²SCAN relaxed the cells to zero pressure, though a cube keeps a shear stress of about 1 GPa, and aged them: it put a vacancy (neutral, and +2) or a proton at each O, or a hydride beside each metal atom, relaxed, undid that and relaxed again, and kept any form that was over 0.04 eV lower with no O–O or metal–metal bond. A wider search can still find lower ones. A sputtered or ALD film isn't made so, and its structure may differ.", "known_errors": "An initial-state shift can have the wrong sign beside a defect: in our first 450 or so defects, r²SCAN's hole added 0.4 to 1.0 eV at a hydroxyl, and took 0.3 to 1.0 eV from a metal with trapped electrons, 0.2 ± 0.1 from a hydride's metal and 0.1 ± 0.2 from an O beside a vacancy. Beside a charged defect that was alone, with no free carriers, the shifts would be roughly 0.2 eV higher for each positive charge and lower for each negative one, which can be 100% of them, and that isn't added. The few drawn atoms leave the zero of the shifts with a hole unsure by about 0.04 eV, or 8% of a shift of 0.5 eV. In five defects' cells, a cutoff of 600 eV or four k-points moved r²SCAN's shifts by at most 0.01 eV, or 2% of their mean size. Between gases, such shifts were within about 5% of those of PySCF with all electrons, though each metal had only two or three gases. No larger cell was tried, and no second code has repeated a film.", "lab_check": "Against hydroxyls' measured O 1s shifts in eight crystalline hydroxides and oxyhydroxides, r²SCAN's were 14% (0.16 eV) off on average, mostly too small, which passes our bar of 25%. LAK's and HSE06's were 12% off. In amorphous InGaZnO₄, ZnGa₂O₄ and ZnAl₂O₄, seven separations of O 1s from a metal's line, less the same in that metal's own oxide, were 92% (0.23 eV) off in r²SCAN, which misses that bar, though the sources themselves scatter by 0.1 to 0.3 eV. The shifts of metal–metal bonds in GaSe and InSe had the right sign and were 33% too small, but are too few for a test. No shift at a vacancy or a hydride was checked.", "series": "XPS shifts: added H atoms in amorphous InGaZnO₄ (cooled at 270 K/ps)", "cell": {"name": "cell 2, site 153", "atoms_with_no_defect": "In24 Ga24 Zn24 O96", "side_Å": 13.05, "film's_density_g/cm³": 5.75}, "charge": "+1", "hydrogen_is": "a hydroxyl", "atoms_within_4_Å_of_the_defect_or_described_below,_by_their_numbers_in_this_cell,_xyz_in_Å": "H 168: 0.00 0.00 0.00; O 143: -0.52 0.88 -0.13; O 152: 0.72 -1.24 0.31; Zn 56: -2.00 0.54 1.13; Zn 57: 0.72 2.39 0.26; Zn 64: 0.03 -1.36 2.18; Ga 45: 0.02 -2.45 -0.87; O 94: -1.13 -1.38 -1.89; In 19: 2.31 -0.47 -1.15; In 15: -0.88 1.34 -2.18; O 166: -1.01 0.16 2.66; O 83: 0.96 0.41 -2.73; O 147: 2.35 1.69 -0.61; O 101: 1.87 1.45 2.19; O 124: 1.47 -2.30 -2.08; O 127: -3.50 -0.24 0.08; Ga 38: -2.93 -1.24 -1.57; O 98: -0.29 3.28 -1.36; O 133: -2.79 2.39 0.58; O 100: 3.67 -0.54 0.51; O 118: -3.00 0.84 -2.17; O 80: 1.87 -1.50 3.04", "atoms": [{"line": "O 1s of atom 143", "is": "a hydroxyl's O", "neighbours_(and_how_many_O_each_metal_has)": "Zn at 1.98 Å (4 O), Zn at 1.99 Å (5 O), In at 2.13 Å (5 O); H at 1.030 Å", "from_the_defect_Å": 1.03, "in_the_perfect_film": "Zn at 1.89 Å (4 O), Zn at 1.97 Å (5 O), In at 2.09 Å (6 O)", "moved_from_there_Å": 0.47, "initial-state_shift_in_r²SCAN_eV": 0.46, "of_which_the_change_from_the_perfect_film_eV": 0.91, "shift_with_the_hole_eV": {"r²SCAN": 0.93, "LAK": 0.99, "HSE06": 0.9}}, {"line": "Ga 2p of atom 45", "is": "the most changed metal within 4 Å", "neighbours": "O at 1.82, 1.83, 1.87 and 1.89 Å; nearest metal In at 3.01 Å", "from_the_defect_Å": 2.6, "in_the_perfect_film": "O at 1.78, 1.85, 1.85 and 1.87 Å; nearest metal In at 3.03 Å", "moved_from_there_Å": 0.18, "initial-state_shift_in_r²SCAN_eV": -0.01, "of_which_the_change_from_the_perfect_film_eV": 0.49, "shift_with_the_hole_eV": {"r²SCAN": -0.08, "LAK": -0.08, "HSE06": -0.12}}], "other_atoms_within_4_Å": {"columns": "the atom (and its neighbours), its distance from the defect in Å, its initial-state shift in r²SCAN, and the change in that from the perfect film, in eV", "rows": ["O 152 (InGaZn) 1.46 -0.11 0.41", "Zn 56 (4 O) 2.36 0.30 0.08", "Zn 57 (5 O) 2.51 -0.06 0.29", "Zn 64 (4 O) 2.57 -0.23 -0.16", "O 94 (InGa2, was In2Ga2) 2.60 -0.01 0.06", "In 19 (6 O, was 5 O) 2.63 0.23 -0.02", "In 15 (5 O, was 6 O) 2.70 0.21 0.26", "O 166 (Zn3, was Zn4) 2.85 -0.33 -0.78", "O 83 (In3Zn) 2.92 0.29 0.17", "O 147 (In2Zn2) 2.96 -0.12 0.15", "O 101 (InGaZn2) 3.22 -0.05 0.01", "O 124 (In3Ga) 3.43 -0.31 -0.01", "O 127 (InGa2Zn) 3.51 0.43 0.10", "Ga 38 (5 O) 3.55 -0.05 0.06", "O 98 (In2Zn2) 3.56 -0.07 0.38", "O 133 (InGaZn2) 3.72 0.47 -0.10", "O 100 (In2Ga) 3.75 -0.02 -0.05", "O 118 (In2Ga2) 3.80 0.61 0.06", "O 80 (InGaZn2, was In2GaZn) 3.87 0.12 0.38"]}, "initial-state_shifts_in_r²SCAN_of_the_cell's_95_O_other_than_a_hydroxyl's": {"mean_change_from_the_perfect_film_of_the_13_within_4_Å_eV": 0.06, "greatest_eV": {"here": 0.8, "at_the_same_sites_in_the_perfect_film": 0.89}, "number_over_+0.8_eV": {"here": 1, "at_the_same_sites_in_the_perfect_film": 3}}, "rough_addition_to_the_shifts_beside_the_defect_if_it_were_alone,_with_no_background_or_free_carriers,_as_a_point_charge_in_the_film's_calculated_static_permittivity_eV": 0.21, "mean_seconds_for_one_hole_on_16_vCPUs,_with_the_last_two_starting_from_r²SCAN's_orbitals": {"the start in PBEsol": 264, "r²SCAN": 430, "LAK": 523, "HSE06": 2885}, "run_times": ["r²SCAN ground state, with core levels and field gradients, in VASP, 2 runs (168 to 169 atoms): 606 to 799 s each on 16 vCPUs (AMD EPYC, Intel Xeon).", "single points with a core hole in r²SCAN, then LAK, then HSE06, in VASP, 2 runs (169 atoms): 3,350 to 4,855 s each on 16 vCPUs (AMD EPYC).", "LAK ground state, with core levels and field gradients, in VASP (169 atoms): 898 s on 16 vCPUs (AMD EPYC).", "HSE06 ground state, with core levels and field gradients, in VASP (169 atoms): 3,652 s on 16 vCPUs (AMD EPYC)."]}